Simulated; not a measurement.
{"formula": "Zr2FeCoIr2Al2", "space_group": "P-4m2", "property": "magnetic moments under pressure", "method": {"name": "r²SCAN, from cells of slightly less and more volume with the shape and atoms relaxed, at 0 K", "program": "dft", "known_error": "In our tests of r²SCAN on three strongly magnetic metals, the net moment's fall with pressure was within 12% of the measured one in two of them, but three times too small in YFe₂, and in 29 crystals whose d ln m/d ln V was 1 or more, another meta-GGA found no magnetic order in half, and typically differed by a factor of two in the rest."}, "notes": ["The values leave out spin–orbit coupling.", "The remaining notes are on the crystal's structure and ground state.", "r²SCAN puts the magnetic metals Cr, Fe and Co too low in energy beside many of their compounds, so one that has been made can seem unstable, most of all where that element is among its competing phases.", "r²SCAN can give a metal moments that are too large, or that the real one lacks, and can choose the wrong order."], "values": {"log_moment_slope_with_log_volume": 1.14, "hydrostatic_bulk_modulus_GPa": 197}, "structure": {"cell": {"a": 4.387, "c": 6.213}, "sites": [["Zr", "2g", 0, 0.5, 0.2497], ["Fe", "1a", 0, 0, 0], ["Co", "1c", 0.5, 0.5, 0.5], ["Ir", "1b", 0.5, 0.5, 0], ["Ir", "1d", 0, 0, 0.5], ["Al", "2g", 0, 0.5, 0.7501]], "relaxed_in": "r²SCAN", "starting_structure": "a calculated one from the Open Quantum Materials Database"}, "ground_state": {"method": "r²SCAN", "program": "dft", "energy_above_hull_meV_per_atom": 93, "magnetic_order": "antiferromagnetic"}, "notes_on_the_results": {"notes": ["With 2% less and more volume (steps of 0.02 in ln V), and the shape and atoms relaxed, in the same magnetic order, the pressure changes by +4.10 and −3.76 GPa, which is a bulk modulus of 197 GPa. Each 1% of volume changes a by 0.33% and c by 0.34%.", "The integral of the spin density's size, which is 0.25 μB per atom, changes by −2.28% when squeezed and by +2.27% when stretched, so d ln m/d ln V is 1.14."]}, "run_times": {"this_property": ["r²SCAN relaxation in a fixed cell, 5 runs (16 atoms, 360 k-points, spin-polarised): from 41 s (1 step) to 1.8 min (3 steps) on 16 vCPUs (Intel Xeon), summing to 6.1 min."]}}